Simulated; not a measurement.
{"title": "On β-ZrF₄(100) with one added ZrF₄ unit, one Zr atom takes 2 Br in exchange for the surface's halide", "sort": "ligand exchange", "process": "A model of a step in thermal atomic layer etching. Materials and reagents are varied systematically, so this pair needn't be a known or workable etch.", "surface": "β-ZrF₄(100) with one added ZrF₄ unit. The reacting atom is the added Zr. As prepared it has 6 F as neighbours, of which 2 F are terminal. But the starting surface here is a rebuilt form that a search found, 0.06 eV below the prepared one in r²SCAN+rVV10, in which the Zr atom has 6 F as neighbours.", "notation": "Each energy is that of its equation's right side less the left, so it's negative where energy is released. What isn't in square brackets is a gas.", "series": [{"series": "On fluorides and fluorinated surfaces, a metal atom takes 2 Br in exchange for the surface's halide", "what_changes": "the surface", "here": "β-ZrF₄(100) with one added ZrF₄ unit"}, {"series": "On surfaces of ZrF₄, a metal atom takes 2 Br in exchange for the surface's halide", "what_changes": "the face or the site", "here": "β-ZrF₄(100) with one added ZrF₄ unit"}, {"series": "On β-ZrF₄(100) with one added ZrF₄ unit, one Zr atom takes 2 of an anionic ligand in exchange for the surface's halide", "what_changes": "the ligand", "here": "Br"}, {"series": "On β-ZrF₄(100) with one added ZrF₄ unit, one Zr atom takes one Br after another", "what_changes": "their number", "here": 2}], "method": {"slab": "The slab was cut from the crystal, at r²SCAN+rVV10's lattice, as a stoichiometric and nonpolar one whose ending the learned potential PET-MAD chose. Both its sides were relaxed in r²SCAN+rVV10 before its lowest atoms were held. One formula unit was then put on top, in the lowest place that the potential found, as a model of a rough surface. A search with that potential then led to a lower form of its top, which DFT confirmed and relaxed. For this record DFT relaxed all but the 54 held atoms of the slab's 165 (Zr₃₃F₁₃₂), in a periodic cell of 12.59 by 12.59 Å at 75° (1.54 nm²) that is 35 Å high.", "dft": "Plane-wave PAW DFT in our DFT code, with a cutoff of 570 eV (around which the plane waves fade out), the Γ point alone, Gaussian smearing of 0.02 eV and a dipole correction. Each gas is one molecule in a box, at the same cutoff. Structures were converged on r²SCAN+rVV10's own forces, to 0.03 eV/Å unless a doubt says otherwise, by our optimiser, in which a learned potential only chooses the next point. Each energy is then a single point with a search for lower electronic states, magnetic ones included. The values in HSE06-D3(BJ), rev-vdW-DF2, RPBE and ωB97M-V are such single points on r²SCAN+rVV10's structures, and not those methods' own minima or saddles. RPBE has no dispersion term, so can put a state that dispersion binds, as it does a large adsorbed molecule, far too high.", "search": "Each changed surface was searched with the potential PET-MAD-S 1.6, learned from r²SCAN without spin, with D3(BJ) added, in 144 to 480 relaxations from random starts, short hot dynamics, ligands placed anew and hops of anions. Only forms in which every ligand is whole and bonded to the reacting atom, and no other metal atom has moved by over 1.6 Å, were counted. Those counts include a deeper search, from new starts and with more moves of anions, for the surface with 2 Br on its Zr atom and 2 F fewer and the surface without its Zr atom and 4 F. The vacancy was also searched without the limit on moves, which gained 0.1 eV at most. More starts were then made from these states' forms and their relatives' (with other ligands, or more or fewer, on this slab or a like one), and most were first relaxed and ranked with a second learned potential. Such a start led DFT to the given form of [the starting surface], [the surface with 1 Br on its Zr atom and 1 F fewer] and [the surface with 2 Br on its Zr atom and 2 F fewer]. This record's counts and times leave out that ranking, and the starts that weren't kept. Molecules' shapes and spins were searched with the learned potential OrbMol-v2. DFT relaxed the lowest one or few of each, and its own lowest is given. A lower form may exist.", "crystal": "The bulk crystal is ZrF₄ in the space group C2/c, relaxed in r²SCAN+rVV10, with a 3×3×4 mesh of k-points."}, "known_errors": ["This sort missed our check against the temperatures at which chlorosilanes and TiCl₄ begin to etch fluoride powders, which tests only an order. Over 17 cases, the energy of an atom's whole removal from one flat face in r²SCAN+rVV10 put 28 of 38 like pairs (74%) in the measured order, where the mark was 75% and chance gives 50%. Those cases rest on seven slabs, and no other ligand or sort of surface was tested.", "A search with twice the effort and another seed led DFT to a form of one of the changed surfaces over 0.1 eV lower in 11 of 46 repeated cases (by up to 1.33 eV). Those repeats were made without any deeper search. On halides, slabs with 1.5 to 2.1 times the atoms changed 12 cases' energies by 0.076 eV on average (2.1% of their mean size), and by at most 0.22. VASP, on the same structures and where it found the same total moments, changed 26 cases' energies by 0.035 eV on average (1.3% of their mean size), and by at most 0.18. A finer k-mesh changed 24 cases' energies by 0.007 eV on average (0.2% of their mean size), and by at most 0.08.", "With two or more ligands on the atom, one search alone can miss a far lower form. ", "Molecules and crystals passed our check of the changes between like cases, against measured or tabulated enthalpies, which include the vibrations that these energies lack. r²SCAN+rVV10's mean errors, with their shares of the enthalpies' mean size, were 0.17 eV (5%) for 19 sublimations of halides, 0.10 eV (9%) for 13 gaseous dimers and adducts, 0.31 eV (33%) for 9 gas reactions that each exchange two to four F for Cl (half of it from InF₃ alone) and 0.33 eV (35%) for 4 reactions that form gaseous acetylacetonates. In the first two groups its values mostly lie above the enthalpies. On r²SCAN+rVV10's structures the four shares were 4, 8, 50 and 52% in HSE06-D3(BJ); 11, 10, 39 and 46% in rev-vdW-DF2; 43, 42, 41 and 53% in RPBE; 4, 5, 35 and 24% in ωB97M-V.", "Energies are electronic ones, extrapolated to no smearing, with no zero-point, thermal or entropy terms and no spin–orbit coupling. They hold for this slab and coverage, and the slab's size wasn't varied for this case.", "These are differences between minima. No barrier was calculated, nor any decomposition of the ligands, and each gas is the one written molecule, though some would condense or form larger ones."], "values": [{"quantity": "energy to take up the last ligand from its acid", "definition": "[the surface with 1 Br on its Zr atom and 1 F fewer] + HBr → [the surface with 2 Br on its Zr atom and 2 F fewer] + HF", "eV": {"r²SCAN+rVV10": 0.25, "HSE06-D3(BJ)": 0.06, "rev-vdW-DF2": 0.19, "RPBE": 0.17, "ωB97M-V": 0.26}, "agreement": "The 4 methods with dispersion agree on the sign, and span 0.20 eV, or 80% of r²SCAN+rVV10's value. RPBE, without dispersion, has the same sign as r²SCAN+rVV10."}, {"quantity": "energy for the atom to leave with its ligands", "definition": "[the surface with 2 Br on its Zr atom and 2 F fewer] → [the surface without its Zr atom and 4 F] + ZrF₂Br₂", "eV": {"r²SCAN+rVV10": 1.96, "HSE06-D3(BJ)": 1.56, "rev-vdW-DF2": 1.2, "RPBE": -0.91, "ωB97M-V": 2.0}, "agreement": "The 4 methods with dispersion agree on the sign, and span 0.80 eV, or 41% of r²SCAN+rVV10's value. RPBE, without dispersion, has the opposite sign to r²SCAN+rVV10."}, {"quantity": "energy for the atom to leave as its plain halide", "definition": "[the starting surface] → [the surface without its Zr atom and 4 F] + ZrF₄", "eV": {"r²SCAN+rVV10": 2.1, "HSE06-D3(BJ)": 1.54, "rev-vdW-DF2": 1.21, "RPBE": -0.87, "ωB97M-V": 2.12}, "agreement": "The 4 methods with dispersion agree on the sign, and span 0.91 eV, or 43% of r²SCAN+rVV10's value. RPBE, without dispersion, has the opposite sign to r²SCAN+rVV10."}, {"quantity": "energy of the whole removal from this site", "definition": "[the starting surface] + 2 HBr → [the surface without its Zr atom and 4 F] + ZrF₂Br₂ + 2 HF", "eV": {"r²SCAN+rVV10": 2.46, "HSE06-D3(BJ)": 1.78, "rev-vdW-DF2": 1.66, "RPBE": -0.4, "ωB97M-V": 2.55}, "agreement": "The 4 methods with dispersion agree on the sign, and span 0.89 eV, or 36% of r²SCAN+rVV10's value. RPBE, without dispersion, has the opposite sign to r²SCAN+rVV10."}, {"quantity": "energy of the whole removal from the bulk crystal", "definition": "[one Zr atom's share of the bulk crystal] + 2 HBr → ZrF₂Br₂ + 2 HF", "eV": {"r²SCAN+rVV10": 2.95, "HSE06-D3(BJ)": 2.52, "rev-vdW-DF2": 2.34, "RPBE": 0.84, "ωB97M-V": 3.05}, "agreement": "The 4 methods with dispersion agree on the sign, and span 0.71 eV, or 24% of r²SCAN+rVV10's value. RPBE, without dispersion, has the same sign as r²SCAN+rVV10."}, {"quantity": "energy to take up the last ligand from another reagent", "definition": "[the surface with 1 Br on its Zr atom and 1 F fewer] + SiBr₄ → [the surface with 2 Br on its Zr atom and 2 F fewer] + SiFBr₃", "eV": {"r²SCAN+rVV10": -0.3, "HSE06-D3(BJ)": -0.34, "rev-vdW-DF2": -0.29, "RPBE": -0.28, "ωB97M-V": -0.28}, "agreement": "The 4 methods with dispersion agree on the sign, and span 0.06 eV, or 20% of r²SCAN+rVV10's value. RPBE, without dispersion, has the same sign as r²SCAN+rVV10."}, {"quantity": "energy of the whole removal from this site by that reagent", "definition": "[the starting surface] + 2 SiBr₄ → [the surface without its Zr atom and 4 F] + ZrF₂Br₂ + 2 SiFBr₃", "eV": {"r²SCAN+rVV10": 1.36, "HSE06-D3(BJ)": 0.97, "rev-vdW-DF2": 0.7, "RPBE": -1.32, "ωB97M-V": 1.48}, "agreement": "The 4 methods with dispersion agree on the sign, and span 0.78 eV, or 57% of r²SCAN+rVV10's value. RPBE, without dispersion, has the opposite sign to r²SCAN+rVV10."}], "notes": ["HSE06-D3(BJ), rev-vdW-DF2 and above all RPBE put the prepared surface below the rebuilt one, which shifts their values wherever only one side is rebuilt.", "With 2 Br, 1 of the surface's own F has gone to a new site, and that state's energy includes this, on which the methods can differ much."], "states": {"about": "All of these are r²SCAN+rVV10's, unless a key names another method. An atom's number is its place in the cell, and a bonded neighbour is any atom within about 1.3 times the sum of the covalent radii. A slab's gap and edges are those of the whole thin slab at its k-points, surface states and underside included, so they aren't the material's own. Where a molecule has no bound empty level, its LUMO is a state of its box. The dipole is the whole cell's, and is positive where its positive end is on top. Numbers differ from state to state. Positions are those of the reacting atom, its ligands and their bonded neighbours, or of the atoms around a vacancy, with the vacuum along +z.", "each": [{"state": "the starting surface", "formula": "Zr₃₃F₁₃₂", "other_starts_relaxed_by_dft_lie_higher_by_eV": [0.06], "bonded_neighbours_Å": {"Zr161": "F164 1.88, F146 2.00, F165 2.04, F162 2.07, F141 2.07, F163 2.08"}, "bonds_that_tie_it_to_the_surface_Å": {"Zr161": [2.0, 2.04, 2.07, 2.07, 2.08]}, "bader_charges_e": {"Zr161": 2.88}, "gap_eV": {"r²SCAN+rVV10": 5.35, "HSE06-D3(BJ)": 6.89}, "band_edges_from_the_vacuum_eV": {"r²SCAN+rVV10": {"highest_filled": -10.2, "lowest_empty": -4.84}, "HSE06-D3(BJ)": {"highest_filled": -11.37, "lowest_empty": -4.48}}, "dipole_e_Å": 0.36, "positions_Å": "F141 9.02 8.54 17.37; F146 10.94 7.50 18.76; Zr161 9.47 8.69 19.39; F162 7.69 9.72 19.18; F163 10.50 10.39 18.79; F164 9.75 8.88 21.24; F165 8.31 7.00 19.41"}, {"state": "the surface with 1 Br on its Zr atom and 1 F fewer", "formula": "Zr₃₃BrF₁₃₁", "other_starts_relaxed_by_dft_lie_higher_by_eV": [0.09, 0.09, 0.11, 0.28], "bonded_neighbours_Å": {"Zr161": "F146 1.99, F164 2.04, F141 2.06, F162 2.07, F163 2.08, Br165 2.48"}, "bonds_that_tie_it_to_the_surface_Å": {"Zr161": [1.99, 2.04, 2.06, 2.07, 2.08]}, "ligands'_bonds_to_metal_atoms_Å": ["Br: Br165–Zr161 2.48"], "rise_from_its_starting_place_Å": 0.0, "bader_charges_e": {"Zr161": 2.75, "Br165": -0.54}, "gap_eV": {"r²SCAN+rVV10": 3.98, "HSE06-D3(BJ)": 4.92}, "dipole_e_Å": 0.42}, {"state": "the surface with 2 Br on its Zr atom and 2 F fewer", "formula": "Zr₃₃Br₂F₁₃₀", "other_starts_relaxed_by_dft_lie_higher_by_eV": [0.07, 0.12, 0.12, 0.33], "bonded_neighbours_Å": {"Zr160": "F162 1.97, F163 2.04, F146 2.04, F141 2.10, Br164 2.48, Br165 2.77"}, "bonds_that_tie_it_to_the_surface_Å": {"Zr160": [1.97, 2.04, 2.04, 2.1]}, "ligands'_bonds_to_metal_atoms_Å": ["Br: Br164–Zr160 2.48", "Br: Br165–Zr26 2.81, Br165–Zr160 2.77"], "rise_from_its_starting_place_Å": 0.19, "bader_charges_e": {"Zr160": 2.67, "Br164": -0.53, "Br165": -0.57, "sum over the ligands": -1.11}, "gap_eV": {"r²SCAN+rVV10": 3.69, "HSE06-D3(BJ)": 4.62}, "band_edges_from_the_vacuum_eV": {"r²SCAN+rVV10": {"highest_filled": -8.53, "lowest_empty": -4.84}, "HSE06-D3(BJ)": {"highest_filled": -9.08, "lowest_empty": -4.46}}, "dipole_e_Å": 0.35, "positions_Å": "Zr26 12.30 7.25 17.01; F141 7.92 9.49 18.90; F146 10.26 7.68 17.81; Zr160 9.64 8.50 19.58; F162 10.35 10.20 18.87; F163 8.33 6.94 19.38; Br164 9.53 8.77 22.04; Br165 12.19 7.44 19.82"}, {"state": "HBr", "formula": "HBr", "bonded_neighbours_Å": {"H1": "Br2 1.42"}, "bader_charges_e": {"H1": 0.13, "Br2": -0.13}}, {"state": "HF", "formula": "HF", "bonded_neighbours_Å": {"H1": "F2 0.92"}, "bader_charges_e": {"H1": 0.72, "F2": -0.72}}, {"state": "the surface without its Zr atom and 4 F", "formula": "Zr₃₂F₁₂₈", "other_starts_relaxed_by_dft_lie_higher_by_eV": [0.28], "bonded_neighbours_Å": {"F141": "Zr21 1.88", "F160": "Zr23 1.87", "Zr21": "F141 1.88, F142 1.91, F114 2.12, F111 2.14, F127 2.17, F110 2.21, F128 2.25", "Zr30": "F147 1.87, F128 2.02, F117 2.04, F134 2.04, F139 2.05, F109 2.12", "Zr26": "F148 1.87, F118 2.07, F122 2.08, F120 2.08, F125 2.10, F126 2.15, F121 2.20", "Zr22": "8 F at 2.07 to 2.14"}, "gap_eV": {"r²SCAN+rVV10": 5.56, "HSE06-D3(BJ)": 7.06}, "dipole_e_Å": 0.02, "positions_Å": "Zr21 5.99 9.62 17.95; Zr22 8.85 8.41 15.14; Zr26 12.36 7.21 17.04; Zr30 7.30 5.73 17.91; F141 6.92 10.15 19.50; F160 11.33 11.30 18.92"}, {"state": "ZrF₂Br₂", "formula": "ZrBr₂F₂", "bonded_neighbours_Å": {"Zr1": "F3 1.88, F2 1.88, Br5 2.49, Br4 2.49"}, "bader_charges_e": {"Zr1": 2.49, "F2": -0.67, "F3": -0.67, "Br4": -0.58, "Br5": -0.58}, "homo_lumo_gap_eV": {"r²SCAN+rVV10": 5.04, "HSE06-D3(BJ)": 5.84}, "positions_Å": "Zr1 7.79 7.82 7.97; F2 6.40 7.15 6.89; F3 8.48 6.41 9.00; Br4 6.89 9.59 9.47; Br5 9.59 8.74 6.51"}, {"state": "ZrF₄", "formula": "ZrF₄", "bonded_neighbours_Å": {"Zr1": "F5 1.90, F3 1.90, F2 1.90, F4 1.90"}, "bader_charges_e": {"Zr1": 2.75, "F5": -0.69}}, {"state": "SiBr₄", "formula": "SiBr₄", "bonded_neighbours_Å": {"Si1": "Br4 2.19, Br3 2.19, Br5 2.19, Br2 2.19"}, "bader_charges_e": {"Si1": 2.72, "Br5": -0.68}}, {"state": "SiFBr₃", "formula": "SiBr₃F", "bonded_neighbours_Å": {"Si1": "F2 1.58, Br3 2.18, Br4 2.18, Br5 2.18"}, "bader_charges_e": {"Si1": 2.94, "F2": -0.86, "Br5": -0.69}}]}, "run_times": ["r²SCAN+rVV10 relaxation in our DFT code, with the learned potential PET-MAD choosing the steps, 16 runs (160 to 165 atoms): 61 to 578 s each on 16 vCPUs (AMD EPYC, AMD EPYC 9755, Intel Xeon).", "r²SCAN+rVV10 single point in our DFT code, with a search for lower electronic states, 16 runs (160 to 165 atoms): 142 to 458 s each on 16 vCPUs (AMD EPYC, AMD EPYC 9755, Intel Xeon, Intel Xeon 6975P-C).", "search for low forms with the learned potential PET-MAD and D3(BJ), 7 runs (160 to 165 atoms): 1,625 to 4,687 s each on 16 vCPUs (AMD EPYC, Intel Xeon).", "search for low forms with the learned potential PET-MAD and D3(BJ) (165 atoms): 3,458 s on 32 vCPUs (AMD EPYC).", "rev-vdW-DF2 single point in our DFT code, with a search for lower electronic states, 5 runs (160 to 165 atoms): 96 to 187 s each on 16 vCPUs (AMD EPYC, AMD EPYC 9755).", "RPBE single point in our DFT code, with a search for lower electronic states, 5 runs (160 to 165 atoms): 77 to 178 s each on 16 vCPUs (AMD EPYC, AMD EPYC 9755).", "HSE06-D3(BJ) single point in our DFT code, with a search for lower electronic states, 3 runs (165 atoms): 23 to 24 s each on one H100.", "ωB97M-V single point in our DFT code, with a search for lower electronic states, 3 runs (165 atoms): 72 to 81 s each on one H100.", "search for a molecule's low forms with the learned potential OrbMol-v2, 6 runs (2 to 5 atoms): 9 to 16 s each on 8 vCPUs (AMD EPYC, Intel Xeon).", "r²SCAN+rVV10 relaxation of a molecule in our DFT code, with the learned potential OrbMol-v2 choosing the steps, 6 runs (2 to 5 atoms): 12 to 43 s each on 16 vCPUs (AMD EPYC, Intel Xeon).", "r²SCAN+rVV10 single point of a molecule in our DFT code, with a search for lower electronic states, 6 runs (2 to 5 atoms): 32 to 158 s each on 8 vCPUs (AMD EPYC, Intel Xeon).", "rev-vdW-DF2 single point of a molecule in our DFT code, with a search for lower electronic states, 6 runs (2 to 5 atoms): 18 to 82 s each on 8 vCPUs (AMD EPYC, Intel Xeon).", "RPBE single point of a molecule in our DFT code, with a search for lower electronic states, 6 runs (2 to 5 atoms): 9 to 21 s each on 8 vCPUs (AMD EPYC, Intel Xeon).", "HSE06-D3(BJ) single point of a molecule in our DFT code, with a search for lower electronic states, 2 runs (2 atoms): 19 to 21 s each on 8 vCPUs (AMD EPYC).", "ωB97M-V single point of a molecule in our DFT code, with a search for lower electronic states, 2 runs (2 atoms): 59 to 66 s each on 8 vCPUs (AMD EPYC).", "HSE06-D3(BJ) single point in our DFT code, with a search for lower electronic states, 2 runs (160 atoms): 21 to 22 s each on one H200.", "ωB97M-V single point in our DFT code, with a search for lower electronic states, 2 runs (160 atoms): 59 to 61 s each on one H200.", "HSE06-D3(BJ) single point of a molecule in our DFT code, with a search for lower electronic states (5 atoms): 62 s on 16 vCPUs (Intel Xeon).", "ωB97M-V single point of a molecule in our DFT code, with a search for lower electronic states (5 atoms): 52 s on 16 vCPUs (AMD EPYC).", "HSE06-D3(BJ) single point of a molecule in our DFT code, with a search for lower electronic states, 3 runs (5 atoms): 11 to 12 s each on one H200.", "ωB97M-V single point of a molecule in our DFT code, with a search for lower electronic states, 2 runs (5 atoms): 14 to 17 s each on one H200.", "ωB97M-V single point of a molecule in our DFT code, with a search for lower electronic states (5 atoms): 17 s on one H100.", "r²SCAN+rVV10 single point of the bulk crystal in our DFT code, with a search for lower electronic states (30 atoms): 18 s on 16 vCPUs (AMD EPYC).", "rev-vdW-DF2 single point of the bulk crystal in our DFT code, with a search for lower electronic states (30 atoms): 11 s on 16 vCPUs (AMD EPYC).", "RPBE single point of the bulk crystal in our DFT code, with a search for lower electronic states (30 atoms): 10 s on 16 vCPUs (AMD EPYC).", "HSE06-D3(BJ) single point of the bulk crystal in our DFT code, with a search for lower electronic states (30 atoms): 23 s on one H200.", "ωB97M-V single point of the bulk crystal in our DFT code, with a search for lower electronic states (30 atoms): 36 s on one H200."]}